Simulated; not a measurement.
{"formula": "VCr2Si", "space_group": "P4_2/mmc", "property": "optical response and colour of a metal", "method": {"name": "r²SCAN", "program": "dft", "known_error": "In our tests on 21 metals, its reflectance near 633 nm missed the measured one by 4 percentage points in the median, but by 19 to 28 in copper, TiN and AuAl₂, and in an earlier test by 38 in VN."}, "notes": ["The spectrum is that of independent particles, without local fields or spin–orbit coupling. The free electrons' damping isn't calculated, but taken as 0.1 eV. The transitions between bands are smeared by 0.1 eV, and their lifetimes, which would smooth peaks and dips, are left out.", "A reflectance is a flat surface's at normal incidence, and the colour is that of its mirror reflection in daylight. They and ε are means over polarisations. The film is free-standing and has that mean ε, and the sunlight is AM1.5G. The sphere is far smaller than the wavelength, and a value for a range is a mean over photon energy.", "These are the figures of the magnetic order that is given, and can change much with that order. The plasma energy and colour can be far off if the moments are false.", "The lowest plasmon is taken as the first energy at which ε₁ rises through zero with an ε₂ under 2, or under 5 if that zero is sharp. The strongest peak of energy loss can lie far higher. Over 8 eV ε₁ often grazes zero, so the plasmon can be many eV wide, and another zero could have counted. Its energy hasn't been tested against measurement.", "The remaining notes are on the crystal's structure and ground state.", "r²SCAN puts the magnetic metals Cr, Fe and Co too low in energy beside many of their compounds, so one that has been made can seem unstable, most of all where that element is among its competing phases."], "caution": "The crystal's structure or ground state is in some doubt; see the notes after the results.", "values": {"unscreened_plasma_energy_of_free_electrons_eV": 3.97, "least_unscreened_plasma_energy_over_polarisations_eV": 3.59, "polarisation_of_plasmon_and_onset": "across c", "lowest_plasmon_eV": 21.44, "interband_onset_eV": null, "reflectance_percent": {"450 nm": 64, "550 nm": 63, "633 nm": 64, "650 nm": 64}, "permittivity_at_633_nm": {"ε1": 0.47, "ε2": 40}, "interband_ε2": {"0.5 eV": 45, "0.75 eV": 37, "1 eV": 52, "1.25 eV": 46, "1.5 eV": 47, "2 eV": 39, "3 eV": 24, "5 eV": 8.0}, "colour_CIELAB": {"L*": 83, "a*": 1, "b*": 0, "C*": 1}, "sunlight_absorbed_by_an_opaque_piece_percent": 36, "daylight_through_a_10_nm_film_percent": 11, "width_of_hyperbolic_range_eV": 0.0, "absorption_of_a_small_sphere_in_water_um2_per_um3": {"400 to 700 nm": 8.4, "700 to 1350 nm": 2.7}, "mean_interband_ε2_from_800_to_2500_nm": 45}, "structure": {"cell": {"a": 4.551, "c": 4.529}, "sites": [["V", "2e", 0, 0, 0.25], ["Cr", "4k", 0.2524, 0.5, 0.5], ["Si", "2c", 0, 0.5, 0]], "relaxed_in": "r²SCAN", "starting_structure": "a calculated one from the Open Quantum Materials Database"}, "ground_state": {"method": "r²SCAN", "program": "dft", "energy_above_hull_meV_per_atom": 35, "magnetic_order": "antiferromagnetic", "kind_of_order_is_decided_in_this_method": false}, "notes_on_the_results": {"notes": ["The free electrons' plasma energy is 3.97 eV (4.1 across c and 3.6 along c). The plasmon is given for light polarised across c, where the crystal conducts best. That polarisation's ε₁ first rises through zero at 0.70 eV, but with an ε₂ of 36 that is too damped to count as a plasmon. The lowest zero that is sharp, or has little loss, is the plasmon at 21.44 eV.", "Up to 8 eV, the mean ε₂ of the transitions between bands has a local peak of 51 at 1.0 eV. For light polarised across c, the ε₂ of the transitions between bands is already over 1 at 0.3 eV, the lowest energy that is looked at, so no onset is given. A clear window, in which it stays under 1 just above the plasmon, is looked for only where the plasmon lies under 5 eV.", "At 633 nm, by axis, ε is −0.52 + 37i across c and 2.4 + 45i along c.", "The absorption of a small sphere of it in water has no strong, clear peak between 0.5 and 5 eV, but rises to 67 μm² per μm³ by 5 eV. The sphere's plasmon needs ε₁ near −3.5 and a small ε₂.", "From 1.80 eV to 2.04 eV, ε₁ is negative for one polarisation and positive for another, and that is the widest of several such stretches. But to count as hyperbolic it has to be larger in size than ε₂ in both, and no such range is 0.05 eV wide. Within that stretch it comes nearest at 1.96 eV, where ε is −0.53 + 37i across c and 2.4 + 45i along c.", "The remaining notes are on the crystal's structure and ground state.", "The crystal lies 35 meV per atom above another structure of this formula, one built by analogy with a form of Mn₂VSi, in space group Fm-3m.", "The magnetic order is undecided, since the lowest states are too close to rank with confidence. DFT often gives a metal weak moments that the real one lacks, so this one's may not be real."]}, "run_times": {"this_property": ["r²SCAN single point with independent-particle optics (8 atoms, 896 k-points, 448-point k-mesh for the optics, 109 bands, k·p interpolation between the k-points, spin-polarised): 73 s on 16 vCPUs (AMD EPYC)."]}}